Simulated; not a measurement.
{"formula": "Ca2Co4Ge3P", "space_group": "P4mm", "property": "relaxed structure and formation energy", "method": {"name": "r²SCAN", "program": "dft", "known_error": "On magnetic metals in our tests, it missed measured formation enthalpies by 0.08 eV per atom and volumes by 2% on average. Its competing phases and elements may have used one too. Put on one zero, their energies agreed within 0.13 meV per atom in nine of ten, but about one magnetic run in fifty ended in another state."}, "notes": ["A learned potential took the relaxation's first steps, and DFT finished it. No distortion of lower symmetry was looked for, except any that an order of spins or orbitals brings, so the crystal may be unstable against one.", "The hull is built from a list of measured and predicted phases of these elements, in the same method. Most of those were relaxed by a learned potential and then loosely by DFT, which in a few left the potential's cell as it was.", "In our tests the cohesive energies of 22 transition metals missed by 0.4 eV per atom on average, and a compound carries its elements' errors in proportion.", "The states at the Fermi level are averaged over about 0.1 eV.", "A label such as Ca1 counts that element's sites, in the structure's order.", "Our list of phases has no other structure of this formula, so none was compared.", "r²SCAN puts the magnetic metals Cr, Fe and Co too low in energy beside many of their compounds, so one that has been made can seem unstable, most of all where that element is among its competing phases. In our tests, the formation energies of CoSb, Co₂P, Zr₂Co, HfCo₂, FeGe, FeSi and Cr₃Si lay about 0.1 to 0.2 eV per atom above measured ones, but those of Pt's alloys with Cr or Fe (CrPt₃, FePt, FePt₃ and Fe₃Pt) lay about as far below.", "r²SCAN can give a metal moments that are too large, or that the real one lacks, and can choose the wrong order."], "caution": "Some of these results are doubtful; see the notes after them.", "structure": {"cell": {"a": 3.921, "c": 10.083}, "sites": [["Ca", "1a", 0, 0, 0], ["Ca", "1b", 0.5, 0.5, 0.4923], ["Co", "2c", 0.5, 0, 0.2344], ["Co", "2c", 0.5, 0, 0.7476], ["Ge", "1a", 0, 0, 0.3583], ["Ge", "1a", 0, 0, 0.6267], ["Ge", "1b", 0.5, 0.5, 0.8674], ["P", "1b", 0.5, 0.5, 0.1355]], "relaxed_in": "r²SCAN", "before_relaxation": {"source": "a calculated one, made by putting other elements into a structure from the Materials Project or the Crystallography Open Database and relaxing it with the learned potential PET-OMat", "space_group": "P4mm", "cell": {"a": 3.93, "c": 10.235}, "sites": [["Ca", "1a", 0, 0, 0], ["Ca", "1b", 0.5, 0.5, 0.495], ["Co", "2c", 0.5, 0, 0.2339], ["Co", "2c", 0.5, 0, 0.7494], ["Ge", "1a", 0, 0, 0.3614], ["Ge", "1a", 0, 0, 0.6274], ["Ge", "1b", 0.5, 0.5, 0.8703], ["P", "1b", 0.5, 0.5, 0.1307]]}}, "values": {"formation_energy_eV_per_atom": -0.519, "energy_above_hull_meV_per_atom": 0, "cohesive_energy_eV_per_atom": 4.33, "band_gap_eV": 0.0, "states_at_fermi_level_per_eV_per_atom": 0.4, "unenhanced_sommerfeld_coefficient_mJ_per_K2_per_mol_of_atoms": 0.95, "density_g_per_cm3": 6.05, "volume_Å3_per_atom": 15.5, "magnetic_order": "ferromagnetic", "kind_of_order_is_decided_in_this_method": false, "net_moment_μB_per_formula_unit": 0.98, "dimensions_of_bonding": 3, "is_polar": true, "nearest_neighbours_Å": {"Co–P": 2.2, "Co–Ge": 2.3, "Ca–Co": 3.07, "Ca–Ge": 3.08}, "neighbours": {"Ca1": "8 Co (4 at 3.07 and 4 at 3.21 Å), 4 Ge at 3.08 Å and 4 P at 3.09 Å [1 more Ge at 3.61 Å]", "Ca2": "8 Ge (4 at 3.08 and 4 at 3.09 Å) and 8 Co (4 at 3.24 and 4 at 3.26 Å)", "Co1": "2 P at 2.20 Å, 2 Ge at 2.33 Å, 4 Co at 2.77 Å and 4 Ca (2 at 3.07 and 2 at 3.26 Å)", "Co2": "4 Ge (2 at 2.30 and 2 at 2.31 Å), 4 Co at 2.77 Å and 4 Ca (2 at 3.21 and 2 at 3.24 Å)", "Ge1 and Ge2": "4 Co at 2.31 to 2.33 Å, 1 Ge at 2.71 Å and 4 Ca at 3.08 to 3.09 Å [more Ca from 3.61 Å]", "Ge3": "4 Co at 2.30 Å, 1 P at 2.70 Å and 4 Ca at 3.08 Å", "P": "4 Co at 2.20 Å, 1 Ge at 2.70 Å and 4 Ca at 3.09 Å"}, "shortest_distances_of_other_pairs_Å": {"Ca–Ca": 3.92}, "lowest_mixture_of_other_formulas": [{"formula": "CaCo2Ge2", "space_group": "I4/mmm", "share_of_atoms": 0.5, "formation_energy_eV_per_atom": -0.398, "structure_is_from": "the Materials Project"}, {"formula": "CaCo2GeP", "space_group": "I4mm", "share_of_atoms": 0.5, "formation_energy_eV_per_atom": -0.64, "structure_is_from": "OQMD"}], "energy_above_that_mixture_meV_per_atom": 0}, "notes_on_the_results": {"notes": ["Through its 4 P, Ca1 shares edges with 4 Ca, and corners with 4 Ca (Ca–P–Ca 128°). That count leaves out Co and Ge.", "The formation energy is relative to fcc Ca, ferromagnetic fcc Co (lower in r²SCAN than its usual form), diamond Ge and black P (measured enthalpies usually start from red P or else from white P, which lies higher).", "The magnetic order is undecided, since the lowest states are too close to rank with confidence."]}, "run_times": {"relaxation_and_ground_state": ["The learned potential PET-OMat, first guess at the structure, which DFT may not use (10 atoms): 7 s on 4 vCPUs (Intel Xeon).", "r²SCAN single point, 8 runs: from 8 s (10 atoms, 196 k-points, light settings) to 83 s (10 atoms, 800 k-points, spin-polarised) on 4 vCPUs, summing to 5.0 min.", "r²SCAN single point, 2 runs (spin-polarised): 13 s (10 atoms, 588 k-points) and 19 s (20 atoms, 100 k-points, light settings) on 16 vCPUs.", "r²SCAN single point, 2 runs (spin-polarised): 5 s (20 atoms, 400 k-points) and 5 s (40 atoms, 64 k-points, light settings) on one H100 GPU.", "r²SCAN relaxation, 4 runs: from 55 s (10 atoms, 256 k-points, spin-polarised, 5 steps) to 2.9 min (20 atoms, 147 k-points, spin-polarised, 5 steps) on 4 vCPUs (Intel Xeon), summing to 5.9 min.", "r²SCAN relaxation (10 atoms, 800 k-points, spin-polarised, 4 steps): 70 s on 16 vCPUs (AMD EPYC).", "r²SCAN single point, 3 runs (spin-polarised, light settings): from 92 s (20 atoms, 98 k-points) to 5.5 min (40 atoms, 64 k-points) on 4 vCPUs, summing to 11 min.", "r²SCAN single point (20 atoms, 128 k-points, spin-polarised, light settings): 61 s on 16 vCPUs (AMD EPYC).", "r²SCAN relaxation, with its SCF unconverged (10 atoms, 256 k-points, spin-polarised): 4.5 min on 4 vCPUs (AMD EPYC 9R45).", "r²SCAN relaxation (10 atoms, 256 k-points, spin-polarised, 2 steps): 3.6 min on 16 vCPUs (AMD EPYC).", "r²SCAN single point with band energies (10 atoms, 588 k-points, bands at 149 k-points, spin-polarised): 4 s on one H100 GPU.", "Together these used 3.4 vCPU-hours and 14 s of an H100."]}}